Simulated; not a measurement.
{"formula": "BaCaSe2", "space_group": "P6_3/mmc", "property": "electric field gradients and quadrupole couplings", "method": {"name": "r²SCAN+rVV10", "program": "dft", "known_error": "In our tests on 74 crystals, 83 quadrupole couplings of various elements lay typically 10% from the measured ones, and within 25% four times in five, though small ones can be far off."}, "notes": ["The gradients are for atoms at rest. Vzz is the tensor's principal value of largest size. A coupling is the size of eQVzz/h, for the isotope's tabulated quadrupole moment Q (Stone, IAEA, INDC(NDS)-0833, 2021).", "The remaining notes are on the crystal's structure and ground state.", "The gap in r²SCAN+rVV10 is typically 20 to 30% too narrow, by our tests."], "structure": {"cell": {"a": 4.357, "c": 14.788}, "sites": [["Ba", "2c", "1/3", "2/3", 0.25], ["Ca", "2a", 0, 0, 0], ["Se", "4f", "1/3", "2/3", 0.6109]], "relaxed_in": "r²SCAN+rVV10", "starting_structure": "a calculated one from the Alexandria database"}, "values": {"sites": {"Ba": {"Vzz_1e21_V_per_m2": -9.59, "asymmetry": 0.0, "Vzz_axis": "along c", "isotope": "137Ba", "quadrupole_coupling_size_MHz": 54.7, "highest_NQR_line_MHz": 27.4}, "Ca": {"Vzz_1e21_V_per_m2": 0.43, "asymmetry": 0.0, "isotope": "43Ca", "quadrupole_coupling_size_MHz": 0.427, "highest_NQR_line_MHz": 0.092}, "Se": {"Vzz_1e21_V_per_m2": -0.93, "asymmetry": 0.0}}}, "ground_state": {"method": "r²SCAN+rVV10", "program": "dft", "energy_above_hull_meV_per_atom": 59, "magnetic_order": "none"}, "run_times": {"this_property": ["r²SCAN+rVV10 single point with electric field gradients (8 atoms, 243 k-points): 11 s on 4 vCPUs (AMD EPYC)."]}}